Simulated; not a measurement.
{"formula": "WO(SO4)2", "space_group": "P2_1/c", "property": "refractive index and optical absorption", "method": {"name": "r²SCAN+rVV10 by independent particles, moved to HSE06's gap, without excitons, local fields, phonons or spin–orbit coupling", "program": "dft", "known_error": "In our tests on 54 crystals with direct gaps over 1.2 eV, it missed the refractive index measured below the gap by 3% on average, while Abbe numbers were about a quarter too high, and absorption near the edge was often only half the measured."}, "notes": ["Local fields would lower the index and the absorption most for light polarised perpendicular to its layers. In our tests on four layered semiconductors, that index less the one within the layers was 0.2 to 0.6 too high, so a large birefringence may be half the real one, and a small one many times too small or of the wrong sign. If p, d or f levels of W form a band edge, spin–orbit coupling mixes them, which can brighten a weak or forbidden transition, though not one that parity forbids, and can shrink the spread between polarisations.", "The onsets share the error of HSE06's gap. In our tests on 35 oxides of early transition metals to which it gave over 4 eV, HSE06's gap was always wider than the measured one, mostly an edge of absorption, by 1.0 eV on average.", "Coordinates of k are in the reciprocal axes of the conventional cell.", "The remaining notes are on the crystal's structure and ground state.", "In a wide-gap oxide of Ti, V, Nb, Ta, Mo or W, the gap in r²SCAN+rVV10 is typically 0 to 15% below the measured edge of absorption, by our tests.", "With spin–orbit coupling a gap in r²SCAN+rVV10 is usually too narrow, so it needn't be nearer the real one than the gap without."], "caution": "Some of these results are doubtful; see the notes after them.", "values": {"refractive_index_at_long_wavelengths": 1.76, "electronic_permittivity": 3.11, "refractive_index_at_589_nm": 1.79, "refractive_index_at_589_nm_by_polarisation": {"along b": 1.75, "at 3° from c": 1.79, "nearly perpendicular to the bc plane": 1.84}, "birefringence_at_long_wavelengths": 0.088, "birefringence_at_589_nm": 0.093, "abbe_number": 41, "onset_of_direct_absorption_at_1_per_μm_eV": 5.51, "onset_above_band_gap_eV": 0.05, "onset_of_direct_absorption_at_10_per_μm_eV": 5.81, "direct_absorption_at_589_nm_per_μm": 0, "efficiency_of_an_ideal_solar_cell_0.5_μm_thick_by_direct_absorption_percent": 0.0}, "structure": {"cell": {"a": 7.429, "b": 11.686, "c": 8.97, "beta": 124.24}, "sites": [["W", "4e", 0.1699, 0.1476, 0.2518], ["S", "4e", 0.0477, 0.6725, 0.0868], ["S", "4e", 0.3146, 0.5255, 0.6395], ["O", "4e", 0.0295, 0.7489, 0.7127], ["O", "4e", 0.059, 0.0683, 0.3919], ["O", "4e", 0.1152, 0.2124, 0.6032], ["O", "4e", 0.1481, 0.5925, 0.484], ["O", "4e", 0.2535, 0.5203, 0.7778], ["O", "4e", 0.2592, 0.6577, 0.1283], ["O", "4e", 0.2733, 0.1023, 0.0912], ["O", "4e", 0.4043, 0.1962, 0.4315], ["O", "4e", 0.4703, 0.0621, 0.7884]], "relaxed_in": "r²SCAN+rVV10", "starting_structure": "a measured one from the Crystallography Open Database"}, "ground_state": {"method": "r²SCAN+rVV10", "program": "dft", "energy_above_hull_meV_per_atom": 0, "magnetic_order": "none"}, "notes_on_the_results": {"notes": ["Every transition is moved up by 1.23 eV, which makes the least direct gap 5.49 eV, as in HSE06. The band gap in HSE06 is 5.46 eV, and without phonons nothing is absorbed between the two.", "The transition across r²SCAN+rVV10's least direct gap, at a point near k = (0.08, 0, 0.07), is forbidden or nearly so: its Kane energy 2|p|²/m is under 0.01 eV. The first transition at that point whose mean Kane energy is 1 eV or more lies 1.55 eV higher.", "Some polarisation reaches 1 per μm at 5.49 eV, and at 5.78 eV all of them do, a spread of 0.28 eV. The first polarisation lies along b and the last nearly perpendicular to the ab plane, 90° apart. In between, the strongest absorption falls back to 1.1 per μm, at 5.63 eV.", "Up to 12 eV, the mean ε₂, smoothed, has peaks of 2.7 at 6.1 eV, 3.5 at 7.7 eV, 3.7 at 8.2 eV and 3.4 at 11.3 eV.", "Spin–orbit coupling, which is left out, narrows the least direct gap by 0.09 eV, and may move the onsets by as much.", "The remaining notes are on the crystal's structure and ground state.", "The ground state's band edges weren't searched for again with spin–orbit coupling, so its gap with that may be too wide."]}, "run_times": {"this_property": ["HSE06 single point with band energies (48 atoms, 12 k-points, bands at 8 k-points): 66 s on 32 vCPUs (AMD EPYC).", "r²SCAN+rVV10 single point with independent-particle optics, 2 runs (48 atoms, 32 k-points): 44 s (1 k-point for the optics, 101 empty bands) and 17 min (159 empty bands) on 16 vCPUs (AMD EPYC).", "Together these used 5.3 vCPU-hours."]}}